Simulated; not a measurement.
{"formula": "Na2MnUSe4", "space_group": "P2/m", "property": "effective masses", "method": {"name": "r²SCAN without spin–orbit coupling or phonons, as the bare bands' conductivity masses, averaged over each edge's carriers at 300 K", "program": "The DFT code and BoltzTraP2 26.3.1"}, "notes": ["A carrier's mass is the harmonic mean over directions.", "The distance to the next band is the least at one k-point, among the states within 0.1 eV of the edge.", "A density-of-states mass is that of one band with both spins which would hold as many carriers.", "The moments are held in their order, which a real crystal may have lost at 300 K. Another order, even of nearly the same energy, can halve or double a heavy mass.", "Values are capped at 50 mₑ. A heavier mass is only rough, and the interpolation's noise can make it far too light.", "In reality an actinide's 5f bands are much changed by spin–orbit coupling and by correlation, which are left out, so the figures for any edge that is made of them are only a rough guide.", "Coordinates of k are in the reciprocal axes of the conventional cell.", "The remaining notes are on the crystal's structure and ground state.", "A partly filled 5f shell has several states in r²SCAN, and a calculation can end in one that is up to 0.1 eV per atom above the lowest, with another gap and another ranking of the magnetic orders.", "The ground state's moments on uranium are the spins alone, without the orbital moments that spin–orbit coupling brings. The real moments on uranium, and their order, may be quite different, or they may vanish.", "r²SCAN puts the filled 5f levels of uranium too high and the empty ones too low, so the real gap may be much wider than r²SCAN's.", "r²SCAN can choose the wrong magnetic order, or give one to a crystal that really has none."], "caution": "Some of these results are doubtful; see the notes after them.", "structure": {"cell": {"a": 6.898, "b": 4.11, "c": 7.308, "beta": 108.69}, "sites": [["Na", "1a", 0, 0, 0], ["Na", "1e", 0.5, 0.5, 0], ["Mn", "1f", 0, 0.5, 0.5], ["U", "1g", 0.5, 0, 0.5], ["Se", "2m", 0.2338, 0, 0.7184], ["Se", "2n", 0.2493, 0.5, 0.2669]], "relaxed_in": "r²SCAN", "starting_structure": "a calculated one from the Alexandria database"}, "values": {"electron_mass_mₑ": 4.1, "electron_masses_by_direction_mₑ": {"along b": 2.7, "along a": 2.9, "normal to the ab plane": "over 50"}, "electron_density_of_states_mass_mₑ": 3.3, "effective_density_of_conduction_states_at_300_K_per_cm3": 1.5e+20, "conduction_bottom_at": "zone-boundary point k = (0, 0.5, 0.5)", "distance_to_the_next_conduction_band_of_its_spin_eV": 0.2, "distance_to_the_conduction_bottom_of_the_other_spin_eV": 0.79, "hole_mass_mₑ": 1.9, "hole_masses_by_direction_mₑ": {"along b": 0.64, "at 5° from [101]": "over 50", "at 8° from [10−1]": "over 50"}, "hole_density_of_states_mass_mₑ": 4.9, "effective_density_of_valence_states_at_300_K_per_cm3": 2.8e+20, "valence_top_at": "zone-boundary point k = (0.5, 0, 0)", "distance_to_the_next_valence_band_of_its_spin_eV": 0.31, "distance_to_the_valence_top_of_the_other_spin_eV": 1.22}, "ground_state": {"method": "r²SCAN", "program": "dft", "energy_above_hull_meV_per_atom": 28, "magnetic_order": "ferromagnetic"}, "notes_on_the_results": {"notes": ["Electrons, whose edge lies at the zone-boundary point k = (0, 0.5, 0.5): 2.69 mₑ along b, 2.94 along a and 78 normal to the ab plane, with a harmonic mean of 4.14. Their density-of-states mass, that of one band with both spins which would hold as many carriers as all their valleys do, is 3.31 mₑ. At the edge's own wavevector, the next band of its spin lies 0.44 eV higher. Among the states within 0.1 eV of the edge, that vertical distance falls to about 0.20 eV. The other spin's edge lies about 0.79 eV higher.", "Holes, whose edge lies at the zone-boundary point k = (0.5, 0, 0): 0.64 mₑ along b, 120 at 5° from [101] and 330 at 8° from [10−1], with a harmonic mean of 1.90. Their density-of-states mass, that of one band with both spins which would hold as many carriers as all their valleys do, is 4.94 mₑ. At the edge's own wavevector, the next band of its spin lies 0.47 eV lower. Among the states within 0.1 eV of the edge, that vertical distance falls to about 0.31 eV. The other spin's edge lies about 1.22 eV lower.", "HSE06 puts the valence top near k = (0.33, 0.2, 0.33), so the holes' masses may differ from these.", "The gap of these bands, 0.51 eV, is well under HSE06's, 2.01, so their edges may be other states than the real ones, or have other shapes.", "The real crystal may be a metal, without these band edges."], "on_the_method": {"known_error": "We have no test on magnets or on bands as narrow as its electrons', whose masses depend strongly on the functional, and whose real carriers often hop as small polarons."}}, "run_times": {"this_property": ["r²SCAN single point with band energies, 6 runs (8 atoms, 256 k-points, spin-polarised): from 21 s (bands at 1 k-point) to 49 s (bands at 320 k-points) on 16 vCPUs (Intel Xeon), summing to 3.7 min.", "BoltzTraP2, band interpolation and Boltzmann transport (8 atoms, 6 bands, 587 irreducible k-points): 7 s on 4 vCPUs (Intel Xeon).", "Together these used 60 vCPU-minutes."]}}